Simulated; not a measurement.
{"formula": "GdSeI", "space_group": "Pmmn", "property": "altermagnetism and spin splitting", "method": {"name": "r²SCAN+rVV10", "program": "dft", "known_error": "Its classing of a given order agreed with a second analysis for all 137 antiferromagnets in our tests, so it is as sure as the calculated order and structure."}, "notes": ["In the calculated order, spins are opposed in half of the Gd–Gd pairs at 4.23 Å and in all at 4.28 Å. The real crystal's pattern can be another.", "The values leave out spin–orbit coupling.", "The remaining notes are on the crystal's structure and ground state.", "The gap in r²SCAN+rVV10 is typically 20 to 30% too narrow, by our tests.", "With spin–orbit coupling a gap in r²SCAN+rVV10 is usually too narrow, so it needn't be nearer the real one than the gap without.", "r²SCAN+rVV10 can choose the wrong magnetic order, or give one to a crystal that really has none."], "structure": {"origin_choice": 2, "cell": {"a": 4.282, "b": 5.677, "c": 8.869}, "sites": [["Gd", "2a", 0.25, 0.25, 0.1294], ["Se", "2b", 0.25, 0.75, 0.0891], ["I", "2b", 0.25, 0.75, 0.6245]], "relaxed_in": "r²SCAN+rVV10", "starting_structure": "a calculated one, made by putting other elements into a structure from the Materials Project or the Crystallography Open Database and relaxing it with the learned potential PET-OMat"}, "values": {"is_altermagnet": false, "largest_spin_moment_within_a_sphere_μB": 6.99}, "ground_state": {"method": "r²SCAN+rVV10", "program": "dft", "energy_above_hull_meV_per_atom": 7, "magnetic_order": "antiferromagnetic"}, "notes_on_the_results": {"notes": ["It isn't an altermagnet, since a translation takes one spin's atoms to the other's, which makes the two spins' bands the same at every k-point. None of the orders that were searched is one."]}}